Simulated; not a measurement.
{"material": "amorphous SiO₂/largely crystalline HfO₂ with an oxide layer of 50% Ca and 50% Sn", "family": "dipole layers between amorphous silica and largely crystalline hafnia", "design": {"dopant": "Sn", "codopant": "Ca", "share": 50}, "added_cations_1e14_per_cm2": {"Ca": 3.63, "Sn": 3.63}, "method": "Learned potentials made this structure. NEP89 quenched the two films, and PET-MAD relaxed them, and then, with every mass set to 25 u, melted the middle of the stack at 5000 K, held it at 3200 K for 4.5 ps, cooled it to 1400 K in 9 ps and then to 100 K, and relaxed it. r²SCAN at 500 eV (PAW, Γ point, dipole correction) then relaxed it for up to 12 steps, towards 0.12 eV/Å. Atoms tagged 0 stayed where the potentials put them, and those tagged 2 moved as one body. The undoped stacks' and crystalline oxides' values were calculated beforehand in the DFT code, with the same PAW files. A threshold shift is the vacuum step of a blank, which is the same stack with a layer of HfO₂, less this stack's.", "check_against_measurements": "This method missed its check: for six elements, differences between mean shifts were 0.32 V off, where 0.25 was allowed and predicting no change gives 0.44. That supports a large change's direction, and not its size. The other quantities are unchecked. No measured shift was compared for Ca. No measured shift was compared for Sn.", "limits": "There is no silicon channel, gate metal or fixed charge, and the layer was put at the interface by hand. The potentials have no explicit long-range electrostatics. PET-MAD's energies favour large dipoles more than r²SCAN's do, so it probably exaggerates differences between layers. The slab's free faces can set its gap. The melt's height is fixed by an assumed volume for each oxide, which the added thickness mostly repeats.", "note": "This is one small glass. Its step scatters from glass to glass by 0.6 to 1.2 V, depending on the layer, so only the mean of many is a prediction. A state's shares are as the DFT code divides it among the atoms, and another division would give other shares.", "zero_of_the_shifts": "The blank only adds HfO₂ to HfO₂, which should shift nothing, yet its vacuum step lies 0.26 ± 0.05 V from that of the stack with no layer, for an unknown cause. So the zero of these shifts is unsure by about that much, and those from the blank were mostly more negative than the measured ones.", "threshold_shift_of_all_cells_V": {"mean": -0.522, "standard_error": 0.074, "cells": 123, "mean_from_the_stack_with_no_layer": -0.273}, "r2SCAN": {"vacuum_step_hafnia_less_silica_eV": -0.01, "slab_gap_eV": 2.916, "highest_filled_state_shares": {"Si": 0.0, "O": 0.95, "Hf": 0.05, "Sn": 0.0, "Ca": 0.0}, "lowest_empty_state_shares": {"Si": 0.05, "O": 0.59, "Hf": 0.04, "Sn": 0.29, "Ca": 0.03}, "threshold_shift_V": -1.903, "largest_force_left_eV_per_angstrom": 0.096, "dopants": {"Ca": {"effective_coordination_number": 5.2, "oxygen_bond_angstrom": 2.344, "share_of_its_oxygens_on_Si": 0.52, "share_of_its_oxygens_on_Hf": 0.57}, "Sn": {"effective_coordination_number": 4.96, "oxygen_bond_angstrom": 2.043, "share_of_its_oxygens_on_Si": 0.42, "share_of_its_oxygens_on_Hf": 0.53}}, "Si_O_Si_bridges": 42, "oxygens_on_one_Si": 12, "O_O_bonds": 0}, "structure_from_the_learned_potentials": {"cell_angstrom": [10.5, 10.5, 29.0], "elements": "Si Si O O O O Si Si O Si Si Si O O Si O O O O O Si Si Si O Si Si O O Si Si O Si O O O O O Si Si O O O O O O O O O O O Si O Si O O O Si O O O Si O O O O O O O O Si Si O O O O O O O O Hf Hf O Hf Hf O O Hf O O Hf Hf O O O Hf O O O O O O O Hf O O Hf Hf Hf Hf O O Hf Hf O O O Hf Hf O O O O O O Hf O O Hf Hf O O O O Hf O O Hf O O O Hf O Hf O O Sn O O O Sn Ca Sn O Sn O O Ca O O O Ca Ca O O", "tags": "01010001011101111101010101100000111011110001101110110101101000011001101012222211222222211221121212121111111222211221222111212212121221111122111111111111111111111111", "positions_angstrom": [[0.085, 1.847, 6.287], [1.047, 8.104, 9.366], [5.733, 1.923, 8.95], [1.367, 2.995, 11.175], [9.48, 2.924, 5.656], [9.494, 8.159, 6.227], [8.336, 3.964, 6.283], [9.682, 0.67, 12.917], [6.788, 7.422, 5.998], [2.91, 3.385, 11.251], [6.821, 1.601, 10.123], [3.604, 1.689, 13.69], [6.843, 3.628, 5.708], [1.379, 8.635, 10.855], [5.132, 7.959, 11.219], [9.697, 1.107, 14.441], [5.036, 6.432, 11.754], [9.655, 2.111, 12.106], [8.656, 5.58, 6.179], [9.964, 4.677, 12.243], [0.212, 9.227, 6.578], [10.327, 3.37, 11.364], [4.4, 2.756, 8.555], [1.128, 6.401, 13.614], [8.275, 7.118, 6.659], [8.846, 7.303, 9.68], [0.513, 10.325, 12.522], [4.267, 8.167, 5.216], [3.259, 9.254, 5.966], [3.869, 7.798, 8.334], [1.657, 8.867, 5.855], [5.261, 3.991, 5.969], [2.187, 6.271, 16.135], [8.188, 4.489, 17.861], [3.855, 6.105, 14.134], [4.216, 2.88, 5.344], [4.172, 8.96, 11.975], [6.183, 2.786, 13.067], [8.899, 5.934, 12.148], [3.603, 3.36, 9.804], [1.594, 2.156, 5.738], [10.28, 0.24, 6.091], [2.362, 7.375, 8.762], [4.852, 7.979, 9.615], [5.252, 1.618, 13.768], [8.092, 7.309, 8.279], [8.326, 1.692, 9.513], [3.512, 2.125, 12.069], [6.63, 2.462, 11.518], [3.715, 9.208, 7.537], [2.384, 6.708, 14.583], [8.722, 8.827, 10.245], [5.203, 6.975, 5.895], [8.271, 6.136, 10.672], [8.313, 3.641, 7.864], [2.818, 3.772, 17.84], [7.644, 9.52, 11.226], [0.012, 2.103, 7.889], [10.405, 6.956, 9.47], [4.516, 6.73, 7.335], [3.172, 1.799, 6.015], [5.078, 5.465, 5.27], [3.427, 1.845, 7.626], [3.072, 4.781, 11.993], [9.855, 3.723, 9.888], [3.462, 0.288, 5.459], [4.916, 3.97, 7.582], [7.309, 2.86, 14.219], [6.636, 0.043, 10.472], [9.313, 2.744, 8.757], [4.367, 5.396, 12.758], [0.502, 9.185, 8.197], [9.4, 6.013, 15.746], [4.336, 4.326, 21.971], [1.859, 2.57, 23.729], [4.668, 6.076, 23.783], [9.918, 2.568, 23.784], [1.859, 6.073, 23.73], [0.666, 3.855, 15.996], [0.392, 5.631, 16.924], [3.225, 9.572, 22.256], [7.108, 9.574, 23.728], [5.813, 7.822, 23.358], [0.561, 4.318, 23.359], [4.335, 0.824, 21.972], [1.808, 7.823, 21.77], [0.56, 7.819, 23.357], [2.665, 5.932, 19.957], [8.924, 0.712, 18.27], [0.564, 0.819, 23.359], [8.476, 9.571, 22.256], [8.769, 2.362, 16.388], [8.478, 6.598, 19.87], [9.588, 0.82, 21.971], [4.349, 9.87, 18.401], [7.058, 7.819, 21.77], [3.051, 0.231, 13.738], [1.859, 9.571, 23.729], [0.585, 9.464, 19.492], [7.11, 6.074, 23.73], [6.33, 9.503, 18.645], [3.068, 9.676, 20.124], [7.042, 5.528, 18.924], [3.039, 0.992, 18.004], [2.434, 8.33, 14.351], [9.424, 0.244, 16.312], [1.763, 4.063, 19.678], [3.224, 6.075, 22.256], [5.81, 0.822, 23.358], [4.667, 9.572, 23.783], [7.106, 2.571, 23.728], [4.676, 2.65, 18.525], [6.699, 8.718, 16.798], [9.918, 6.069, 23.781], [1.808, 4.322, 21.773], [6.315, 6.833, 17.634], [8.475, 2.569, 22.257], [8.475, 6.07, 22.256], [4.665, 2.575, 23.784], [9.918, 8.843, 14.735], [3.065, 2.545, 20.133], [3.458, 8.009, 18.291], [9.586, 4.318, 21.972], [8.277, 2.487, 20.156], [3.225, 2.574, 22.256], [7.058, 0.821, 21.772], [0.707, 1.055, 16.929], [5.81, 4.323, 23.36], [9.206, 2.81, 18.413], [7.055, 4.323, 21.773], [8.776, 8.736, 17.244], [1.808, 0.824, 21.771], [9.586, 7.821, 21.969], [9.345, 8.298, 19.105], [5.283, 4.52, 18.969], [0.508, 7.148, 18.418], [7.233, 0.72, 19.598], [6.784, 8.012, 14.888], [4.336, 7.824, 21.969], [9.918, 9.569, 23.783], [1.633, 0.727, 19.604], [4.879, 2.51, 16.487], [2.012, 7.86, 19.6], [8.388, 9.608, 20.223], [4.847, 9.452, 16.478], [8.574, 7.34, 14.537], [5.172, 0.974, 19.524], [0.152, 4.498, 18.573], [2.823, 2.722, 14.64], [2.042, 2.445, 16.451], [4.058, 5.955, 17.602], [0.719, 8.393, 13.139], [6.662, 8.335, 11.694], [6.768, 2.023, 16.088], [5.356, 4.17, 13.056], [7.962, 5.683, 13.43], [4.567, 9.172, 14.216], [8.363, 10.327, 12.433], [0.5, 2.329, 19.573], [6.781, 2.199, 18.132], [2.614, 10.418, 11.507], [9.384, 3.701, 14.6], [9.478, 7.434, 12.546], [7.348, 0.111, 15.937]]}, "structure_after_r2SCAN": {"cell_angstrom": [10.5, 10.5, 29.0], "elements": "Si Si O O O O Si Si O Si Si Si O O Si O O O O O Si Si Si O Si Si O O Si Si O Si O O O O O Si Si O O O O O O O O O O O Si O Si O O O Si O O O Si O O O O O O O O Si Si O O O O O O O O Hf Hf O Hf Hf O O Hf O O Hf Hf O O O Hf O O O O O O O Hf O O Hf Hf Hf Hf O O Hf Hf O O O Hf Hf O O O O O O Hf O O Hf Hf O O O O Hf O O Hf O O O Hf O Hf O O Sn O O O Sn Ca Sn O Sn O O Ca O O O Ca Ca O O", "tags": "01010001011101111101010101100000111011110001101110110101101000011001101012222211222222211221121212121111111222211221222111212212121221111122111111111111111111111111", "positions_angstrom": [[0.085, 1.847, 6.287], [1.052, 8.113, 9.369], [5.733, 1.923, 8.95], [1.381, 3.03, 11.214], [9.48, 2.924, 5.656], [9.494, 8.159, 6.227], [8.336, 3.964, 6.283], [9.705, 0.695, 12.895], [6.788, 7.422, 5.998], [2.925, 3.409, 11.251], [6.832, 1.614, 10.119], [3.667, 1.752, 13.688], [6.843, 3.628, 5.708], [1.393, 8.649, 10.852], [5.146, 7.979, 11.198], [9.732, 1.189, 14.396], [5.059, 6.439, 11.68], [9.656, 2.086, 12.013], [8.656, 5.58, 6.179], [9.944, 4.675, 12.233], [0.212, 9.227, 6.578], [10.332, 3.376, 11.349], [4.4, 2.756, 8.555], [1.176, 6.422, 13.6], [8.275, 7.118, 6.659], [8.848, 7.311, 9.681], [0.537, 10.35, 12.508], [4.267, 8.167, 5.216], [3.259, 9.254, 5.966], [3.869, 7.798, 8.334], [1.657, 8.867, 5.855], [5.261, 3.991, 5.969], [2.28, 6.404, 16.109], [8.274, 4.685, 17.848], [3.913, 6.164, 14.083], [4.216, 2.88, 5.344], [4.187, 8.978, 11.958], [6.242, 2.843, 13.043], [8.906, 5.957, 12.142], [3.585, 3.357, 9.789], [1.594, 2.156, 5.738], [10.28, 0.24, 6.091], [2.362, 7.375, 8.762], [4.868, 8.007, 9.593], [5.314, 1.674, 13.74], [8.092, 7.309, 8.279], [8.329, 1.687, 9.494], [3.552, 2.162, 12.063], [6.666, 2.505, 11.49], [3.715, 9.208, 7.537], [2.446, 6.773, 14.537], [8.716, 8.839, 10.23], [5.203, 6.975, 5.895], [8.27, 6.142, 10.666], [8.313, 3.641, 7.864], [2.936, 3.958, 17.795], [7.655, 9.535, 11.229], [0.012, 2.103, 7.889], [10.408, 6.967, 9.474], [4.516, 6.73, 7.335], [3.172, 1.799, 6.015], [5.078, 5.465, 5.27], [3.427, 1.845, 7.626], [3.101, 4.811, 11.974], [9.882, 3.733, 9.864], [3.462, 0.288, 5.459], [4.916, 3.97, 7.582], [7.384, 2.942, 14.173], [6.645, 0.063, 10.488], [9.313, 2.744, 8.757], [4.405, 5.43, 12.719], [0.502, 9.185, 8.197], [9.466, 6.108, 15.722], [4.449, 4.539, 21.916], [1.973, 2.783, 23.674], [4.782, 6.288, 23.728], [10.031, 2.781, 23.729], [1.973, 6.286, 23.675], [0.756, 3.987, 16.038], [0.478, 5.807, 16.903], [3.339, 9.785, 22.201], [7.222, 9.787, 23.673], [5.927, 8.034, 23.303], [0.675, 4.531, 23.304], [4.449, 1.036, 21.917], [1.921, 8.036, 21.716], [0.674, 8.032, 23.303], [2.79, 6.136, 19.882], [9.037, 0.911, 18.229], [0.677, 1.032, 23.304], [8.59, 9.784, 22.201], [8.863, 2.525, 16.347], [8.609, 6.767, 19.857], [9.701, 1.033, 21.916], [4.449, 10.069, 18.336], [7.172, 8.032, 21.716], [3.114, 0.293, 13.742], [1.973, 9.784, 23.674], [0.694, 9.652, 19.488], [7.223, 6.287, 23.676], [6.407, 9.678, 18.613], [3.19, 9.878, 20.062], [7.144, 5.686, 18.952], [3.123, 1.202, 17.948], [2.483, 8.385, 14.256], [9.525, 0.377, 16.301], [1.878, 4.269, 19.63], [3.338, 6.288, 22.202], [5.924, 1.034, 23.304], [4.781, 9.785, 23.728], [7.219, 2.784, 23.673], [4.778, 2.842, 18.482], [6.804, 8.864, 16.8], [10.032, 6.282, 23.726], [1.922, 4.535, 21.718], [6.417, 6.995, 17.659], [8.588, 2.782, 22.202], [8.589, 6.283, 22.201], [4.779, 2.788, 23.729], [9.976, 8.873, 14.68], [3.171, 2.74, 20.089], [3.564, 8.21, 18.227], [9.699, 4.53, 21.917], [8.401, 2.684, 20.101], [3.339, 2.787, 22.201], [7.171, 1.034, 21.717], [0.822, 1.144, 16.782], [5.924, 4.536, 23.305], [9.313, 3.008, 18.363], [7.169, 4.536, 21.718], [8.87, 8.897, 17.248], [1.922, 1.037, 21.716], [9.7, 8.034, 21.914], [9.47, 8.466, 19.108], [5.382, 4.689, 18.948], [0.633, 7.355, 18.355], [7.337, 0.916, 19.556], [6.841, 8.11, 14.893], [4.45, 8.037, 21.915], [10.031, 9.782, 23.728], [1.74, 0.912, 19.595], [4.984, 2.662, 16.44], [2.131, 8.059, 19.542], [8.492, 9.802, 20.162], [4.961, 9.624, 16.429], [8.607, 7.403, 14.517], [5.276, 1.168, 19.467], [0.249, 4.737, 18.578], [2.893, 2.803, 14.62], [2.147, 2.582, 16.453], [4.164, 6.138, 17.604], [0.747, 8.412, 13.096], [6.671, 8.35, 11.695], [6.871, 2.155, 16.06], [5.405, 4.218, 13.019], [7.98, 5.748, 13.438], [4.645, 9.245, 14.201], [8.39, 10.322, 12.438], [0.639, 2.518, 19.432], [6.889, 2.386, 18.085], [2.635, 10.454, 11.538], [9.475, 3.826, 14.607], [9.523, 7.444, 12.504], [7.442, 0.246, 15.91]]}, "run_times": ["melt and quench of 2 cells with the learned potential PET-MAD, 64 runs (164 atoms): 2,916 to 5,098 s each on 4 vCPUs (AMD EPYC, Intel Xeon).", "r²SCAN relaxation, 128 runs (164 atoms): 119 to 1,020 s each on 16 vCPUs (AMD EPYC, Intel Xeon).", "HSE06 single point, 2 runs (164 atoms): 821 to 843 s each on 16 vCPUs (Intel Xeon)."]}